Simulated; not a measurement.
{"formula": "RbTaSi3O9", "space_group": "P-6c2", "property": "refractive index and optical absorption", "method": {"name": "r²SCAN by independent particles, moved to HSE06's gap, without excitons, local fields, phonons or spin–orbit coupling", "program": "dft", "known_error": "In our tests on 54 crystals with direct gaps over 1.2 eV, it missed the refractive index measured below the gap by 3% on average, while Abbe numbers were about a quarter too high, and absorption near the edge was often only half the measured."}, "notes": ["The onsets share the error of HSE06's gap. In our tests on 35 oxides of early transition metals to which it gave over 4 eV, HSE06's gap was always wider than the measured one, mostly an edge of absorption, by 1.0 eV on average.", "The remaining notes are on the crystal's structure and ground state.", "In a wide-gap oxide of Ti, V, Nb, Ta, Mo or W, the gap in r²SCAN is typically 0 to 15% below the measured edge of absorption, by our tests.", "With spin–orbit coupling a gap in r²SCAN is usually too narrow, so it needn't be nearer the real one than the gap without."], "caution": "Some of these results are doubtful; see the notes after them.", "structure": {"cell": {"a": 6.862, "c": 9.839}, "sites": [["Rb", "2a", 0, 0, 0], ["Ta", "2c", "1/3", "2/3", 0], ["Si", "6k", 0.4585, 0.0528, 0.25], ["O", "6k", 0.4197, 0.2696, 0.25], ["O", "12l", 0.094, 0.4369, 0.1156]], "relaxed_in": "r²SCAN", "starting_structure": "a guess, made by putting other elements into another crystal's structure, and relaxing or resizing it with learned potentials"}, "values": {"refractive_index_at_long_wavelengths": 1.65, "electronic_permittivity": 2.73, "refractive_index_at_589_nm": 1.67, "refractive_index_at_589_nm_by_polarisation": {"across c": 1.66, "along c": 1.69}, "birefringence_at_long_wavelengths": 0.025, "birefringence_at_589_nm": 0.029, "abbe_number": 50, "onset_of_direct_absorption_at_1_per_μm_eV": 6.04, "onset_above_band_gap_eV": 0.01, "onset_of_direct_absorption_at_10_per_μm_eV": 6.23, "direct_absorption_at_589_nm_per_μm": 0, "efficiency_of_an_ideal_solar_cell_0.5_μm_thick_by_direct_absorption_percent": 0.0}, "ground_state": {"method": "r²SCAN", "program": "dft", "energy_above_hull_meV_per_atom": 0, "magnetic_order": "none"}, "notes_on_the_results": {"notes": ["Every transition is moved up by 1.19 eV, which makes the least direct gap 6.04 eV, as in HSE06. That is also its band gap, to within 0.02 eV.", "The transition across r²SCAN's least direct gap, at M, is weak: its Kane energy 2|p|²/m is 0.23 eV, as a mean over polarisations (0.00 across c and 0.69 along c). The first transition at that point whose mean Kane energy is 1 eV or more lies 0.85 eV higher.", "Some polarisation reaches 1 per μm at 6.04 eV, and at 6.21 eV all of them do, a spread of 0.17 eV. By axis, it is first reached at 6.21 eV across c and 6.04 eV along c.", "Up to 13 eV, the mean ε₂, smoothed by 0.1 eV, has peaks of 0.85 at 6.3 eV, 3.5 at 7.6 eV and 2.6 at 11.7 eV.", "Spin–orbit coupling, which is left out, narrows the least direct gap by 0.11 eV, and may move the onsets by as much."]}, "run_times": {"this_property": ["HSE06 single point with band energies (28 atoms, 18 k-points, bands at 2 k-points): 26 s on 16 vCPUs (AMD EPYC).", "r²SCAN single point with independent-particle optics (28 atoms, 48 k-points, 184 bands, k·p interpolation between the k-points): 71 s on 4 vCPUs (AMD EPYC).", "r²SCAN single point with independent-particle optics (28 atoms, 48 k-points, 1 k-point for the optics, 64 empty bands): 22 s on 4 vCPUs (AMD EPYC).", "Together these used 13 vCPU-minutes."]}}